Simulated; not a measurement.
{"formula": "Sr3Ni2O5", "space_group": "Immm", "property": "dielectric response", "method": {"name": "r²SCAN+U (U = 2.4 eV on Ni) perturbation theory, at 0 K", "program": "dft", "known_error": "In our tests against measurements, in r²SCAN without a U, electronic permittivities over 5, in transition metals' compounds, were typically 16% too high (12 crystals), and static ones under 20 in those compounds were 13% off (10, mostly measured at room temperature)."}, "notes": ["In our tests on crystals that have gaps under 1.5 eV and no Pb or Bi, the electronic permittivity was up to 40% off.", "The indices and the reflectance, at normal incidence, hold well below the gap and above the vibrations, and the polarisability is by Clausius and Mossotti's relation. A single permittivity is a mean over directions, and the single index and the reflectance follow from the mean electronic permittivity. The principal indices are listed lowest first, and the birefringence is their spread.", "Tensors have x along a and y in the plane of a and b, and a Born tensor is that of the atom at its site's listed position, with a row for each direction of the field. An element's sites are numbered in the structure's order.", "The listed frequencies are harmonic, at Γ and transverse, with each degenerate set given once. Stability away from Γ wasn't calculated.", "The remaining notes are on the crystal's structure and ground state.", "In a compound of low-spin Fe, Co or Ni without moments, the gap in r²SCAN+U can be too wide as well as too narrow."], "structure": {"cell": {"a": 3.545, "b": 3.801, "c": 20.118}, "sites": [["Sr", "2a", 0, 0, 0], ["Sr", "4i", 0, 0, 0.1849], ["Ni", "4i", 0, 0, 0.4043], ["O", "2c", 0.5, 0.5, 0], ["O", "4i", 0, 0, 0.3104], ["O", "4j", 0.5, 0, 0.0951]], "relaxed_in": "r²SCAN+U (U = 2.4 eV on Ni)", "starting_structure": "a calculated one from the Open Quantum Materials Database"}, "values": {"static_permittivity": 12.7, "electronic_permittivity": 5.08, "ionic_permittivity": 7.62, "refractive_index": 2.25, "principal_refractive_indices": [2.059, 2.302, 2.385], "birefringence": 0.326, "reflectance_below_the_gap": 0.148, "electronic_polarisability_Å3_per_formula_unit": 18.6, "static_permittivity_tensor": [[11.0, 0, 0], [0, 13.9, 0], [0, 0, 13.2]], "electronic_permittivity_tensor": [[4.24, 0, 0], [0, 5.69, 0], [0, 0, 5.3]], "born_charges_e": [{"site": "Sr1", "mean": 2.45, "tensor": [[3.06, 0, 0], [0, 2.33, 0], [0, 0, 1.97]]}, {"site": "Sr2", "mean": 2.61, "tensor": [[2.7, 0, 0], [0, 2.3, 0], [0, 0, 2.82]]}, {"site": "Ni", "mean": 1.87, "tensor": [[-0.3, 0, 0], [0, 3.27, 0], [0, 0, 2.64]]}, {"site": "O1", "mean": -2.28, "tensor": [[-1.48, 0, 0], [0, -1.87, 0], [0, 0, -3.49]]}, {"site": "O2", "mean": -2.24, "tensor": [[-1.76, 0, 0], [0, -1.76, 0], [0, 0, -3.18]]}, {"site": "O3", "mean": -2.33, "tensor": [[-1.43, 0, 0], [0, -4.04, 0], [0, 0, -1.52]]}], "infrared_active_frequencies_cm-1": [87, 109, 156, 182, 184, 185, 200, 213, 274, 311, 342, 369, 481, 535, 620], "permittivity_that_each_adds": [0.0, 0.09, 0.62, 0.78, 0.08, 0.02, 0.92, 0.23, 1.32, 0.44, 0.86, 0.59, 0.81, 0.83, 0.03], "other_optical_frequencies_cm-1": [92, 109, 175, 177, 197, 227, 243, 282, 379, 392, 535, 563], "highest_polar_longitudinal_frequency_cm-1": 670}, "ground_state": {"method": "r²SCAN+U", "program": "dft", "energy_above_hull_meV_per_atom": 96, "magnetic_order": "none"}, "notes_on_the_results": {"notes": ["The least direct gap is only 0.90 eV in r²SCAN+U, whose gaps are usually too narrow, so the electronic permittivity and the figures that grow with it may be too large. In our tests r²SCAN's ε∞ was 7% above measurement in GaAs, but 29% in Cu₂O, whose band edge has d states.", "Of the 7.62 that the ions add to the mean permittivity, 1.32 comes from the vibration at 274 cm⁻¹ (kinetic energy 82% O and 10% Ni), 0.92 from that at 200 cm⁻¹ (48% Sr, 38% Ni and 14% O) and 0.86 from that at 342 cm⁻¹ (83% O and 15% Ni). The lowest vibration that adds 0.1 or more is at 156 cm⁻¹ (42% Ni, 32% O and 27% Sr), and adds 0.62. The polar vibrations' mean frequency, weighted by what each adds and taken over inverse squares, is 250 cm⁻¹. That leaves out those under 156 cm⁻¹, which together add only 0.09.", "The lowest optical vibration's kinetic energy is 72% Sr and 28% O, and the highest one's 97% O.", "The structure's symmetry forbids piezoelectricity."]}, "run_times": {"this_property": ["r²SCAN+U DFPT Γ-point phonons, permittivity and Born charges with their ground state (10 atoms, 160 k-points, 4,608-point k-mesh for the field's response in a reduced basis, 6,552-point k-mesh for the sum of the electric susceptibility): 29 min on 32 vCPUs (Intel Xeon)."]}}